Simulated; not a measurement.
{"formula": "LaMg2Pd9", "space_group": "P4/mmm", "property": "optical response and colour of a metal", "method": {"name": "r²SCAN", "program": "dft", "known_error": "In our tests on 21 metals, its reflectance near 633 nm missed the measured one by 4 percentage points in the median, but by 19 to 28 in copper, TiN and AuAl₂, and in an earlier test by 38 in VN."}, "notes": ["The spectrum is that of independent particles, without local fields or spin–orbit coupling. The free electrons' damping isn't calculated, but taken as 0.1 eV. The transitions between bands are smeared by 0.1 eV, and their lifetimes, which would smooth peaks and dips, are left out.", "A reflectance is a flat surface's at normal incidence, and the colour is that of its mirror reflection in daylight. They and ε are means over polarisations. The film is free-standing and has that mean ε, and the sunlight is AM1.5G. The sphere is far smaller than the wavelength, and a value for a range is a mean over photon energy. The dip is the lowest clear local minimum from 390 to 750 nm, and its place is only rough.", "r²SCAN misplaces the f levels of La, so the transitions from or to them are unreliable.", "The lowest plasmon is taken as the first energy at which ε₁ rises through zero with an ε₂ under 2, or under 5 if that zero is sharp. The strongest peak of energy loss can lie far higher. Over 8 eV ε₁ often grazes zero, so the plasmon can be many eV wide, and another zero could have counted. Its energy hasn't been tested against measurement."], "caution": "The crystal's structure or ground state is in some doubt; see the notes after the results.", "values": {"unscreened_plasma_energy_of_free_electrons_eV": 4.04, "least_unscreened_plasma_energy_over_polarisations_eV": 3.81, "polarisation_of_plasmon_and_onset": "none, as they are those of the mean ε", "lowest_plasmon_eV": 8.78, "interband_onset_eV": null, "reflectance_percent": {"450 nm": 54, "550 nm": 52, "633 nm": 49, "650 nm": 50}, "permittivity_at_633_nm": {"ε1": 1.2, "ε2": 17}, "dip_in_reflectance": {"wavelength_nm": 600, "reflectance_percent": 48}, "interband_ε2": {"0.5 eV": 54, "0.75 eV": 32, "1 eV": 27, "1.25 eV": 20, "1.5 eV": 20, "2 eV": 17, "3 eV": 12, "5 eV": 7.7}, "colour_CIELAB": {"L*": 77, "a*": -3, "b*": -3, "C*": 4}, "sunlight_absorbed_by_an_opaque_piece_percent": 43, "daylight_through_a_10_nm_film_percent": 24, "width_of_hyperbolic_range_eV": 0.0, "absorption_of_a_small_sphere_in_water_um2_per_um3": {"400 to 700 nm": 16, "700 to 1350 nm": 6.6}, "mean_interband_ε2_from_800_to_2500_nm": 28}, "structure": {"cell": {"a": 4.098, "c": 11.692}, "sites": [["La", "1a", 0, 0, 0], ["Mg", "2g", 0, 0, 0.3433], ["Pd", "1c", 0.5, 0.5, 0], ["Pd", "2e", 0, 0.5, 0.5], ["Pd", "2h", 0.5, 0.5, 0.3421], ["Pd", "4i", 0, 0.5, 0.1841]], "relaxed_in": "r²SCAN", "starting_structure": "a calculated one from the Alexandria database"}, "ground_state": {"method": "r²SCAN", "program": "dft", "energy_above_hull_meV_per_atom": 30, "magnetic_order": "none"}, "notes_on_the_results": {"notes": ["The free electrons' plasma energy is 4.04 eV (4.1 across c and 3.8 along c). The mean ε₁ first rises through zero at 1.81 eV, but with an ε₂ of 18 that is too damped to count as a plasmon. The lowest zero that is sharp, or has little loss, is the plasmon at 8.78 eV.", "The mean ε₂ of the transitions between bands is already over 1 at 0.3 eV, the lowest energy that is looked at, so no onset is given. A clear window, in which it stays under 1 just above the plasmon, is looked for only where the plasmon lies under 5 eV.", "At 633 nm, by axis, ε is 2.2 + 15i across c and −0.96 + 20i along c. Depending on the polarisation, it reflects 47% across c and 55% along c, a contrast of 8 points.", "The absorption of a small sphere of it in water has no strong, clear peak between 0.5 and 5 eV, but rises to 66 μm² per μm³ by 5 eV. The sphere's plasmon needs ε₁ near −3.5 and a small ε₂.", "From 1.75 eV to 2.03 eV, ε₁ is negative for one polarisation and positive for another, and that is the widest of several such stretches. But to count as hyperbolic it has to be larger in size than ε₂ in both, and no such range is 0.05 eV wide. Within that stretch it comes nearest at 1.92 eV, where ε is 1.8 + 15i across c and −1.1 + 21i along c.", "The remaining notes are on the crystal's structure and ground state.", "Learned potentials relaxed some other structures of this formula and put them higher, and DFT didn't calculate them, so one may still be lower."]}, "run_times": {"this_property": ["r²SCAN single point with independent-particle optics (12 atoms, 324 k-points, 162-point k-mesh for the optics, 214 bands, k·p interpolation between the k-points): 2.5 min on 4 vCPUs (AMD EPYC)."]}}